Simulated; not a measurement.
{"formula": "SrCuAs", "space_group": "P6_3/mmc", "property": "lattice thermal conductivity", "of": {"temperature_K": 600}, "method": {"name": "the phonons' Boltzmann equation with three-phonon, four-phonon and isotope scattering, and wave-like tunnelling between branches, on forces from r²SCAN", "program": "The DFT code, phono3py 4.13 and FourPhonon 1.3, with our own scripts for the force constants", "known_error": "In our test of r²SCAN near 300 K on 44 crystals that are bonded in three dimensions, it lay typically 13% above single crystals' measured values and 50% above polycrystals', and one in ten was off by a factor of 2."}, "notes": ["The crystal is taken as perfectly ordered, and any mixing of its elements on one kind of site, as in a solid solution, would usually lower the conductivity, and greatly if their masses differ widely.", "The conductivity is a mean over directions, for the perfect lattice as it is at 0 K, whether or not that survives to this temperature.", "The force constants were fitted to the forces in 92 randomly displaced supercells, without the long-range forces of Born charges, for which the crystal's gap in r²SCAN is too narrow.", "The strongest bonds set the cubic forces' share, which says little of a loosely held atom.", "The carriers' medians are weighted by the heat that each mode carries, and that of the free path needn't be the product of the other two. These medians follow whichever modes still carry the heat, so more scattering can raise them.", "Branches are counted from the lowest at each wavevector.", "The phonons' mesh has 2,023 wavevectors, and a listed mode's share of the heat is that of all its equivalent wavevectors together. The modes nearest Γ also stand for the longer waves that the mesh misses, so their shares, and those of the lowest frequencies, depend on the mesh.", "Tunnelling between branches is in the conductivity, and is left out of the shares of the heat and of the medians.", "The grains' walls are taken to scatter every phonon. The values by axis within one grain have the bulk crystal's tunnelling.", "Wavevectors q are in the reciprocal axes of the conventional cell."], "caution": "The crystal's structure or ground state is in some doubt; see the notes after the results.", "values": {"conductivity_W_per_m_K": 2.6, "conductivity_by_axis_W_per_m_K": {"a": 2.9, "b": 2.9, "c": 2.0}, "isotopically_pure_conductivity_W_per_m_K": 2.6, "conductivity_in_100_nm_grains_W_per_m_K": 2.1, "conductivity_by_axis_within_one_100_nm_grain_W_per_m_K": {"a": 2.3, "b": 2.3, "c": 1.6}, "frequency_below_which_heat_is_carried_in_100_nm_grains_cm-1": {"50%": 72, "90%": 133}, "percent_of_heat_by_the_lowest_three_branches_in_100_nm_grains": 63, "lattice_thermal_diffusivity_mm2_per_s": 1.4, "isochoric_heat_capacity_MJ_per_m3_K": 1.84, "heat_carriers": {"median_free_path_nm": 12, "median_speed_km_per_s": 2.4, "median_lifetime_ps": 4.7, "percent_of_heat_capacity_that_carries_half_the_heat": 2.1}, "frequency_below_which_heat_is_carried_cm-1": {"50%": 65, "90%": 124}, "percent_of_heat_by_frequency_cm-1": {"0 to 20": 4, "20 to 40": 23, "40 to 60": 19, "60 to 80": 21, "80 to 100": 14, "100 to 120": 8, "120 to 140": 5, "140 to 160": 5, "over 160": 1}, "percent_of_heat_by_branch": {"1": 22, "2": 20, "3": 27, "4": 4, "5": 8, "6": 3, "7 to 18": 16}, "modes_that_carry_the_most_heat": [{"branch": 3, "at": "q = (1/17, 0, 0)", "equivalent_wavevectors": 6, "frequency_cm-1": 28, "speed_km_per_s": 5.1, "lifetime_ps": 30, "percent_of_heat": 5.0}, {"branch": 1, "at": "q = (1/17, 0, 1/7)", "equivalent_wavevectors": 12, "frequency_cm-1": 21, "speed_km_per_s": 2.6, "lifetime_ps": 42, "percent_of_heat": 3.4}, {"branch": 3, "at": "q = (1/17, 0, 1/7)", "equivalent_wavevectors": 12, "frequency_cm-1": 35, "speed_km_per_s": 4.6, "lifetime_ps": 13, "percent_of_heat": 3.1}, {"branch": 2, "at": "q = (1/17, 0, 0)", "equivalent_wavevectors": 6, "frequency_cm-1": 17, "speed_km_per_s": 3.0, "lifetime_ps": 40, "percent_of_heat": 2.3}, {"branch": 3, "at": "q = (0, 0, 1/7)", "equivalent_wavevectors": 2, "frequency_cm-1": 22, "speed_km_per_s": 4.0, "lifetime_ps": 50, "percent_of_heat": 2.0}, {"branch": 3, "at": "q = (2/17, 1/17, 1/7)", "equivalent_wavevectors": 24, "frequency_cm-1": 72, "speed_km_per_s": 4.3, "lifetime_ps": 5.7, "percent_of_heat": 1.8}, {"branch": 3, "at": "q = (1/17, 1/17, 1/7)", "equivalent_wavevectors": 12, "frequency_cm-1": 51, "speed_km_per_s": 4.6, "lifetime_ps": 7.6, "percent_of_heat": 1.5}, {"branch": 2, "at": "q = (1/17, 0, 1/7)", "equivalent_wavevectors": 12, "frequency_cm-1": 22, "speed_km_per_s": 2.8, "lifetime_ps": 16, "percent_of_heat": 1.4}], "heat_capacity_weighted_anharmonic_linewidth_percent_of_frequency": 3.3, "cubic_forces_at_classical_thermal_displacements_percent_of_harmonic": 28, "four_phonon_percent_of_heat_carrying_phonons_scattering": 12, "tunnelling_percent_of_conductivity": 4}, "structure": {"cell": {"a": 4.248, "c": 8.566}, "sites": [["Sr", "2a", 0, 0, 0], ["Cu", "2c", "1/3", "2/3", 0.25], ["As", "2d", "1/3", "2/3", 0.75]], "relaxed_in": "r²SCAN", "starting_structure": "a calculated one from the Materials Project"}, "ground_state": {"method": "r²SCAN", "program": "dft", "energy_above_hull_meV_per_atom": 0, "magnetic_order": "none"}, "notes_on_the_results": {"notes": ["The conductivity would be 17% higher without four-phonon scattering, and 1% lower in the relaxation-time approximation.", "Our own correction for the longest sound waves, which phono3py's mesh samples poorly, gives 8% of the conductivity.", "Tunnelling isn't calculated again for the mean values without four-phonon scattering, with one isotope of each element and in grains, but is held at 0.11 W/(m K).", "By the fitted force constants, the lowest optical mode at Γ is 80 cm⁻¹, moving the atoms mostly perpendicular to c, with 53% of its kinetic energy on Cu and 47% on As; and the lowest mode of the waves that double the cell, at A, is 49 cm⁻¹, moving the atoms mostly perpendicular to c, with 35% of its kinetic energy on Sr, 33% on As and 32% on Cu.", "A separate calculation of its harmonic spectrum, by frozen waves, found no imaginary mode at its own wavevectors.", "The remaining notes are on the crystal's structure and ground state.", "In r²SCAN, a gap as narrow as this crystal's is often half the real one, or less."]}, "run_times": {"this_property": ["Drawing of randomly displaced supercells: 1 s on 4 vCPUs (AMD EPYC).", "r²SCAN single point, 96 runs: from 12 s (18 atoms, 48 k-points) to 50 s (30 atoms, 64 k-points) on 16 vCPUs (AMD EPYC), summing to 41 min.", "phono3py and FourPhonon, phonon Boltzmann transport with three-phonon scattering and randomly sampled four-phonon processes, after a fit of force constants to given forces (6 atoms, 2,023 three-phonon q-points): 3.0 min on 16 vCPUs (AMD EPYC).", "Together these used 12 vCPU-hours."]}}